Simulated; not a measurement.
{"series": "A free film of Hf0.5Zr0.5O2 with faces that come from the fluorite cube's {111}, 6 layers of cations thick, at its crystal's own lattice, with 2 × (H2O taken up) on each face of the cell", "what_changes": "the phase and its face", "about": "These values are gathered from the members' own records, and the series may have further members that aren't given here. A pair of members is compared in the methods that have both. The methods disagree on it if two put it in opposite orders, each by more than any stated margin, and it's otherwise too close to tell if one is within that margin. Signs are counted likewise. A percentage is null where the mean size is within the margin. Agreement between methods doesn't show that they're right.", "quantities": [{"quantity": "the mean surface energy of its two faces, against free H2O at 0 K, in J/m²", "methods_and_checks": ["Single points, in VASP unless another code is named, on r²SCAN+rVV10 structures that the learned potential PET-MAD searched, at 0 K with static nuclei. One-shot HSE06 is HSE06's energy and levels on r²SCAN+rVV10's orbitals, without self-consistency. r²SCAN+rVV10's adsorption energies of water, with no vibrations, against 10 heats measured on oxides' powders: 39% off on average (our mark is 25%), and 10 are too large in size; the changes between them are 59% off (mark 50%), and 26 of 33 go the right way. This missed our marks. r²SCAN+rVV10's adsorption energies of water and ammonia, with no vibrations, against 6 from thermal desorption off single faces of TiO2 and MgO: 24% off on average (our mark is 25%), and 5 are too large in size; the changes between them are 40% off (mark 50%), and 6 of 6 go the right way. This met our marks. r²SCAN+rVV10's surface energies with water, against 7 measured on powders: 62% off on average (our mark is 25%), and 0 are too large in size; the changes between them are 92% off (mark 50%), and 13 of 17 go the right way. This missed our marks. A search with twice the effort, from another seed, found a lower form, by over 0.02 J/m², in 3 of 34 films with an ending or moved ions that keep their phase. The largest gain was 0.09 J/m², or 8% of their mean surface energy. The records give the forms so found, but a film with no such start may have missed as much."], "members": [{"member": "monoclinic (P2₁/c), (-111)", "r²SCAN+rVV10": 0.336, "r²SCAN": 0.21, "PBEsol": 0.168, "LDA": 0.115, "one-shot HSE06": 0.221}, {"member": "tetragonal (P4₂/nmc), (101)", "r²SCAN+rVV10": 0.425, "r²SCAN": 0.269, "PBEsol": 0.248, "LDA": 0.235, "one-shot HSE06": 0.264}], "agreement": {"margin": 0.02, "all methods": {"on_each_member's_sign": {"agree": 2, "disagree": 0}, "on_each_pair's_order": {"agree": 1, "disagree": 0}}, "r²SCAN against r²SCAN+rVV10": {"on_each_member's_sign": {"agree": 2, "disagree": 0}, "on_each_pair's_order": {"agree": 1, "disagree": 0}, "mean_difference": -0.141, "mean_absolute_difference_as_percent_of_the_mean_size": 37.1, "mean_absolute_difference_in_changes_between_members_as_percent_of_their_mean_size": 33.7}, "PBEsol against r²SCAN+rVV10": {"on_each_member's_sign": {"agree": 2, "disagree": 0}, "on_each_pair's_order": {"agree": 1, "disagree": 0}, "mean_difference": -0.172, "mean_absolute_difference_as_percent_of_the_mean_size": 45.3, "mean_absolute_difference_in_changes_between_members_as_percent_of_their_mean_size": 10.1}, "LDA against r²SCAN+rVV10": {"on_each_member's_sign": {"agree": 2, "disagree": 0}, "on_each_pair's_order": {"agree": 1, "disagree": 0}, "mean_difference": -0.206, "mean_absolute_difference_as_percent_of_the_mean_size": 54.0, "mean_absolute_difference_in_changes_between_members_as_percent_of_their_mean_size": 34.8}, "one-shot HSE06 against r²SCAN+rVV10": {"on_each_member's_sign": {"agree": 2, "disagree": 0}, "on_each_pair's_order": {"agree": 1, "disagree": 0}, "mean_difference": -0.138, "mean_absolute_difference_as_percent_of_the_mean_size": 36.3, "mean_absolute_difference_in_changes_between_members_as_percent_of_their_mean_size": 51.7}}}, {"quantity": "the film's energy over the compound's usual crystal, against free H2O at 0 K, in meV per cation", "methods_and_checks": ["Single points, in VASP unless another code is named, on r²SCAN+rVV10 structures that the learned potential PET-MAD searched, at 0 K with static nuclei. One-shot HSE06 is HSE06's energy and levels on r²SCAN+rVV10's orbitals, without self-consistency. r²SCAN+rVV10's adsorption energies of water, with no vibrations, against 10 heats measured on oxides' powders: 39% off on average (our mark is 25%), and 10 are too large in size; the changes between them are 59% off (mark 50%), and 26 of 33 go the right way. This missed our marks. r²SCAN+rVV10's adsorption energies of water and ammonia, with no vibrations, against 6 from thermal desorption off single faces of TiO2 and MgO: 24% off on average (our mark is 25%), and 5 are too large in size; the changes between them are 40% off (mark 50%), and 6 of 6 go the right way. This met our marks. r²SCAN+rVV10's surface energies with water, against 7 measured on powders: 62% off on average (our mark is 25%), and 0 are too large in size; the changes between them are 92% off (mark 50%), and 13 of 17 go the right way. This missed our marks. A search with twice the effort, from another seed, found a lower form, by over 0.02 J/m², in 3 of 34 films with an ending or moved ions that keep their phase. The largest gain was 0.09 J/m², or 8% of their mean surface energy. The records give the forms so found, but a film with no such start may have missed as much."], "members": [{"member": "monoclinic (P2₁/c), (-111)", "r²SCAN+rVV10": 76.8, "r²SCAN": 48.0, "PBEsol": 38.3, "LDA": 26.3, "one-shot HSE06": 50.5}, {"member": "tetragonal (P4₂/nmc), (101)", "r²SCAN+rVV10": 194.6, "r²SCAN": 177.1, "PBEsol": 164.8, "LDA": 139.7, "one-shot HSE06": 187.8}], "agreement": {"margin": 3.0, "all methods": {"on_each_member's_sign": {"agree": 2, "disagree": 0}, "on_each_pair's_order": {"agree": 1, "disagree": 0}}, "r²SCAN against r²SCAN+rVV10": {"on_each_member's_sign": {"agree": 2, "disagree": 0}, "on_each_pair's_order": {"agree": 1, "disagree": 0}, "mean_difference": -23.1, "mean_absolute_difference_as_percent_of_the_mean_size": 17.1, "mean_absolute_difference_in_changes_between_members_as_percent_of_their_mean_size": 9.6}, "PBEsol against r²SCAN+rVV10": {"on_each_member's_sign": {"agree": 2, "disagree": 0}, "on_each_pair's_order": {"agree": 1, "disagree": 0}, "mean_difference": -34.1, "mean_absolute_difference_as_percent_of_the_mean_size": 25.2, "mean_absolute_difference_in_changes_between_members_as_percent_of_their_mean_size": 7.4}, "LDA against r²SCAN+rVV10": {"on_each_member's_sign": {"agree": 2, "disagree": 0}, "on_each_pair's_order": {"agree": 1, "disagree": 0}, "mean_difference": -52.7, "mean_absolute_difference_as_percent_of_the_mean_size": 38.8, "mean_absolute_difference_in_changes_between_members_as_percent_of_their_mean_size": 3.7}, "one-shot HSE06 against r²SCAN+rVV10": {"on_each_member's_sign": {"agree": 2, "disagree": 0}, "on_each_pair's_order": {"agree": 1, "disagree": 0}, "mean_difference": -16.5, "mean_absolute_difference_as_percent_of_the_mean_size": 12.2, "mean_absolute_difference_in_changes_between_members_as_percent_of_their_mean_size": 16.6}}}, {"quantity": "the film's gap, in eV", "methods_and_checks": ["Single points, in VASP unless another code is named, on r²SCAN+rVV10 structures that the learned potential PET-MAD searched, at 0 K with static nuclei. One-shot HSE06 is HSE06's energy and levels on r²SCAN+rVV10's orbitals, without self-consistency. The crystals' ionisation energies in HSE06, one-shot or self-consistent, against 9 from photoemission on oxides and GaN: 7% off on average (our mark is 10%), and 3 are too large in size; the changes between them are 71% off (mark 50%), and 24 of 27 go the right way. This missed our marks. A search with twice the effort, from another seed, found a lower form, by over 0.02 J/m², in 3 of 34 films with an ending or moved ions that keep their phase. The largest gain was 0.09 J/m², or 8% of their mean surface energy. The records give the forms so found, but a film with no such start may have missed as much. With hydrogen on the faces, the levels depend on which of several nearly tied arrangements is lowest. In 33 of our first 94 watered films with several forms, those within 0.1 eV of each other differed by over 0.5 eV in the vacuum's step, and by up to 1.9 eV, or 30% of an ionisation energy. One-shot gaps are wider than self-consistent ones by 10% in TiO2, 32% in CeO2, and within 5% of them in our other compounds that had both."], "members": [{"member": "monoclinic (P2₁/c), (-111)", "r²SCAN+rVV10": 4.31, "one-shot HSE06": 5.49}, {"member": "tetragonal (P4₂/nmc), (101)", "r²SCAN+rVV10": 4.56, "one-shot HSE06": 5.84}], "agreement": {"margin": 0.05, "one-shot HSE06 against r²SCAN+rVV10": {"on_each_member's_sign": {"agree": 2, "disagree": 0}, "on_each_pair's_order": {"agree": 1, "disagree": 0}, "mean_difference": 1.23, "mean_absolute_difference_as_percent_of_the_mean_size": 27.7, "mean_absolute_difference_in_changes_between_members_as_percent_of_their_mean_size": 40.0}}}, {"quantity": "the crystal's ionisation energy through the film's faces, as their mean, in eV", "methods_and_checks": ["Single points, in VASP unless another code is named, on r²SCAN+rVV10 structures that the learned potential PET-MAD searched, at 0 K with static nuclei. One-shot HSE06 is HSE06's energy and levels on r²SCAN+rVV10's orbitals, without self-consistency. The crystals' ionisation energies in HSE06, one-shot or self-consistent, against 9 from photoemission on oxides and GaN: 7% off on average (our mark is 10%), and 3 are too large in size; the changes between them are 71% off (mark 50%), and 24 of 27 go the right way. This missed our marks. A search with twice the effort, from another seed, found a lower form, by over 0.02 J/m², in 3 of 34 films with an ending or moved ions that keep their phase. The largest gain was 0.09 J/m², or 8% of their mean surface energy. The records give the forms so found, but a film with no such start may have missed as much. With hydrogen on the faces, the levels depend on which of several nearly tied arrangements is lowest. In 33 of our first 94 watered films with several forms, those within 0.1 eV of each other differed by over 0.5 eV in the vacuum's step, and by up to 1.9 eV, or 30% of an ionisation energy. One-shot gaps are wider than self-consistent ones by 10% in TiO2, 32% in CeO2, and within 5% of them in our other compounds that had both."], "members": [{"member": "monoclinic (P2₁/c), (-111)", "r²SCAN+rVV10": 6.57, "one-shot HSE06": 7.31}, {"member": "tetragonal (P4₂/nmc), (101)", "r²SCAN+rVV10": 7.16, "one-shot HSE06": 7.86}], "agreement": {"margin": 0.05, "one-shot HSE06 against r²SCAN+rVV10": {"on_each_member's_sign": {"agree": 2, "disagree": 0}, "on_each_pair's_order": {"agree": 1, "disagree": 0}, "mean_difference": 0.72, "mean_absolute_difference_as_percent_of_the_mean_size": 10.5, "mean_absolute_difference_in_changes_between_members_as_percent_of_their_mean_size": 6.8}}}, {"quantity": "the energy of the change from the bare film, against free H2O at 0 K, in eV for each (H2O taken up)", "methods_and_checks": ["Single points, in VASP unless another code is named, on r²SCAN+rVV10 structures that the learned potential PET-MAD searched, at 0 K with static nuclei. One-shot HSE06 is HSE06's energy and levels on r²SCAN+rVV10's orbitals, without self-consistency. r²SCAN+rVV10's adsorption energies of water, with no vibrations, against 10 heats measured on oxides' powders: 39% off on average (our mark is 25%), and 10 are too large in size; the changes between them are 59% off (mark 50%), and 26 of 33 go the right way. This missed our marks. r²SCAN+rVV10's adsorption energies of water and ammonia, with no vibrations, against 6 from thermal desorption off single faces of TiO2 and MgO: 24% off on average (our mark is 25%), and 5 are too large in size; the changes between them are 40% off (mark 50%), and 6 of 6 go the right way. This met our marks. r²SCAN+rVV10's surface energies with water, against 7 measured on powders: 62% off on average (our mark is 25%), and 0 are too large in size; the changes between them are 92% off (mark 50%), and 13 of 17 go the right way. This missed our marks. A search with twice the effort, from another seed, found a lower form, by over 0.02 J/m², in 3 of 34 films with an ending or moved ions that keep their phase. The largest gain was 0.09 J/m², or 8% of their mean surface energy. The records give the forms so found, but a film with no such start may have missed as much."], "members": [{"member": "monoclinic (P2₁/c), (-111)", "r²SCAN+rVV10": -1.499, "r²SCAN": -1.353, "PBEsol": -1.315, "LDA": -1.681, "one-shot HSE06": -1.182}, {"member": "tetragonal (P4₂/nmc), (101)", "r²SCAN+rVV10": -1.524, "r²SCAN": -1.419, "PBEsol": -1.363, "LDA": -1.7, "one-shot HSE06": -1.284}], "agreement": {"margin": 0.03, "all methods": {"on_each_member's_sign": {"agree": 2, "disagree": 0}, "on_each_pair's_order": {"agree": 0, "disagree": 0, "too_close_to_tell": 1}}, "r²SCAN against r²SCAN+rVV10": {"on_each_member's_sign": {"agree": 2, "disagree": 0}, "on_each_pair's_order": {"agree": 0, "disagree": 0, "too_close_to_tell": 1}, "mean_difference": 0.126, "mean_absolute_difference_as_percent_of_the_mean_size": 8.3, "mean_absolute_difference_in_changes_between_members_as_percent_of_their_mean_size": null}, "PBEsol against r²SCAN+rVV10": {"on_each_member's_sign": {"agree": 2, "disagree": 0}, "on_each_pair's_order": {"agree": 0, "disagree": 0, "too_close_to_tell": 1}, "mean_difference": 0.173, "mean_absolute_difference_as_percent_of_the_mean_size": 11.4, "mean_absolute_difference_in_changes_between_members_as_percent_of_their_mean_size": null}, "LDA against r²SCAN+rVV10": {"on_each_member's_sign": {"agree": 2, "disagree": 0}, "on_each_pair's_order": {"agree": 0, "disagree": 0, "too_close_to_tell": 1}, "mean_difference": -0.179, "mean_absolute_difference_as_percent_of_the_mean_size": 11.8, "mean_absolute_difference_in_changes_between_members_as_percent_of_their_mean_size": null}, "one-shot HSE06 against r²SCAN+rVV10": {"on_each_member's_sign": {"agree": 2, "disagree": 0}, "on_each_pair's_order": {"agree": 0, "disagree": 0, "too_close_to_tell": 1}, "mean_difference": 0.279, "mean_absolute_difference_as_percent_of_the_mean_size": 18.4, "mean_absolute_difference_in_changes_between_members_as_percent_of_their_mean_size": null}}}, {"quantity": "the mean surface stress, in N/m", "methods_and_checks": ["Single points, in VASP unless another code is named, on r²SCAN+rVV10 structures that the learned potential PET-MAD searched, at 0 K with static nuclei. One-shot HSE06 is HSE06's energy and levels on r²SCAN+rVV10's orbitals, without self-consistency. It hasn't been checked against measurements. A search with twice the effort, from another seed, found a lower form, by over 0.02 J/m², in 3 of 34 films with an ending or moved ions that keep their phase. The largest gain was 0.09 J/m², or 8% of their mean surface energy. The records give the forms so found, but a film with no such start may have missed as much."], "members": [{"member": "monoclinic (P2₁/c), (-111)", "r²SCAN+rVV10": 1.98}, {"member": "tetragonal (P4₂/nmc), (101)", "r²SCAN+rVV10": 1.61}]}]}